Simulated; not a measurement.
{"formula": "MgMnCl6", "space_group": "C2", "property": "Bader charges", "method": {"name": "r²SCAN+U+rVV10 (U = 1.7 eV on Mn), with Bader's analysis of the density", "program": "our DFT code", "known_error": "In our tests on over 100 crystals, our DFT code's and VASP's mean charges of an element differed by 0.01 e in the median, and by about 0.3 e at most, in perchlorates, where our DFT code's match a calculation with all the electrons."}, "notes": ["A Bader charge is not an oxidation state: in a salt it's usually smaller, and in an alloy it also counts how the atoms share the space.", "Our own script averages the atoms' charges, and gives any maximum of the density on a bond between two like atoms of a non-metal or metalloid to those atoms.", "The remaining notes are on the crystal's structure and ground state.", "In our tests on five chlorides and bromides, the gap in r²SCAN with a U was up to 1.5 eV too narrow.", "r²SCAN+U+rVV10 can choose the wrong magnetic order, or give one to a crystal that really has none."], "structure": {"cell": {"a": 6.095, "b": 10.524, "c": 6.076, "beta": 109.06}, "sites": [["Mg", "2a", 0, 0, 0], ["Mn", "2a", 0, 0.3331, 0], ["Cl", "4c", 0.2207, 0.1777, 0.236], ["Cl", "4c", 0.2348, 0.4844, 0.234], ["Cl", "4c", 0.2319, 0.337, 0.7702]], "relaxed_in": "r²SCAN+U+rVV10 (U = 1.7 eV on Mn)", "starting_structure": "a guess, made by putting other elements into another crystal's structure, and relaxing or resizing it with learned potentials"}, "values": {"mean_charges_e": {"Mg": 1.73, "Mn": 1.66, "Cl": -0.57}, "mean_basin_volumes_Å3": {"Mg": 5.3, "Mn": 8.3, "Cl": 28.4}}, "ground_state": {"method": "r²SCAN+U+rVV10", "program": "our DFT code", "energy_above_hull_meV_per_atom": 13, "magnetic_order": "ferromagnetic"}, "run_times": {"this_property": ["Our DFT code, r²SCAN+U+rVV10 single point with Bader charges (8 atoms, 288 k-points, spin-polarised): 39 s on 16 vCPUs (Intel Xeon)."]}}